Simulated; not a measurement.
{"formula": "Ga8As7N", "space_group": "F-43m", "property": "core-level shift in X-ray photoemission", "of": {"line": "As 3d", "reference": "arsenic, in space group 166"}, "method": {"name": "r²SCAN without spin–orbit coupling, with a core electron lifted to the Fermi level on one atom in a supercell of 64 atoms, and the valence electrons relaxed (ΔSCF). Our own script subtracts the reference crystal's result", "program": "VASP 6.6.1", "known_error": "In our tests on 43 lines of metals it missed the measured shifts by 0.3 eV on average, and Pd's and Pt's in intermetallics were about 0.6 too high."}, "notes": ["The sites of As are numbered as the structure lists them, and a value without a site is the mean over its atoms.", "A positive shift is a higher binding energy than the reference's. The initial-state part is from the level's depth in the ground state, and the screening part is positive where the hole is screened less well than in the reference. Satellites, vibrations and surfaces are left out.", "The level's depth is from the crystal's own cell, and the screening part from two runs of the supercell with the same settings, with the hole and without. There the hole's atom is a species of its own, and the others may have softer PAW files.", "The reference was calculated at its measured structure."], "caution": "Some of these results are doubtful; see the notes after them.", "values": {"binding_energy_from_the_fermi_level_eV": 40.48, "binding_energy_shift_eV": -1.22, "initial_state_part_eV": -1.58, "screening_part_eV": 0.36, "binding_energy_from_the_fermi_level_by_site_eV": {"As1": 40.44, "As2": 40.48}, "binding_energy_shift_by_site_eV": {"As1": -1.26, "As2": -1.22}, "initial_state_part_by_site_eV": {"As1": -1.72, "As2": -1.56}, "screening_part_by_site_eV": {"As1": 0.45, "As2": 0.34}, "counted_from": "the Fermi level", "reference_counted_from": "the Fermi level"}, "structure": {"cell": {"a": 11.057}, "sites": [["Ga", "16e", 0.1259, 0.1259, 0.1259], ["Ga", "16e", 0.6107, 0.6107, 0.6107], ["As", "4a", 0, 0, 0], ["As", "24g", 0.501, 0.25, 0.25], ["N", "4b", 0.5, 0.5, 0.5]], "relaxed_in": "r²SCAN", "starting_structure": "an ordered model of a disordered alloy, made by putting other elements into a structure from the Materials Project or the Crystallography Open Database and relaxing it with the learned potential PET-OMat"}, "ground_state": {"method": "r²SCAN", "program": "our DFT code", "energy_above_hull_meV_per_atom": 135, "magnetic_order": "none"}, "notes_on_the_results": {"notes": ["The supercell has few carriers with which to screen the hole at As1 and As2, and its Fermi level rises by 0.4 eV, so the energy may be too high by up to that much.", "In the supercell of the reference, arsenic, the hole raises the Fermi level by 0.2 eV, so these energies may all be too low by up to that much.", "The remaining notes are on the crystal's structure and ground state.", "The ground state's bands, in r²SCAN, touch or overlap only slightly, and that functional can close a real gap."]}, "run_times": {"this_property": ["VASP, r²SCAN ground state with its core levels, 2 runs: 33 s (2 atoms, 5,488 k-points) and 4.1 min (16 atoms, 7×7×7 k-mesh) on 16 vCPUs (AMD EPYC).", "VASP, r²SCAN ΔSCF core-level binding energy from a ground state and a core-hole run, 3 runs: from 2.6 min (32 atoms, 28 k-points) to 7.7 min (64 atoms, 3×3×3 k-mesh) on 16 vCPUs (AMD EPYC), summing to 15 min.", "Together these used 5.3 vCPU-hours.", "Its runs, timed or not, include those on its reference."]}}